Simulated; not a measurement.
{"formula": "PaSe2S", "space_group": "P2_1/m", "property": "one free layer's structure and bands, and the energy to peel it off the crystal", "method": {"name": "r²SCAN+rVV10", "program": "dft", "known_error": "Layers with moments or a Hubbard U are all but untested against measurement, and in our tests of r²SCAN+rVV10 on others its exfoliation energies lay within the wide scatter of measurements for three crystals and 35% under the one measurement for a fourth, and of gapless layers only graphene has been compared, whose work function it put 0.3 eV too low."}, "notes": ["The layer's values leave out spin–orbit coupling.", "The free layer keeps the order of spins that it has within the crystal, and no other was tried.", "r²SCAN can give a metal moments that the real one lacks, so the layer's may be false, and so may the bands that it has with them.", "The shortest contact between the crystal's layers is Se–Se.", "The layer was relaxed with about 14 Å of vacuum between its images, keeping its symmetry, and wasn't tested for distortions or unstable vibrations. Its cell is converged to about 0.3% by its stress, with any steps made between relaxations in fixed cells.", "The space group and the ground state are the bulk crystal's, as are the sizes of the errors in the later notes, though their warnings about the method hold for the layer too.", "The remaining notes are on the crystal's structure and ground state.", "Few compounds of Pa have been made, so a missing competing phase is likelier than usual."], "caution": "The crystal's structure or ground state is in some doubt; see the notes after the results.", "structure": {"free_layer": {"layer_group_in_its_standard_setting": "pmmn", "cell": {"a": 3.982, "b": 5.391, "gamma": 90.0}, "columns": ["element", "x", "y", "height_Å", "moment_within_its_sphere_μB"], "atoms": [["Pa", 0.75, 0.25, -1.457, -0.26], ["Pa", 0.25, 0.75, 1.457, -0.26], ["Se", 0.25, 0.5019, -3.006, 0.01], ["Se", 0.25, 0.9981, -3.006, 0.01], ["Se", 0.75, 0.0019, 3.006, 0.01], ["Se", 0.75, 0.4981, 3.006, 0.01], ["S", 0.75, 0.75, -0.452, 0.01], ["S", 0.25, 0.25, 0.452, 0.01]], "relaxed_in": "r²SCAN+rVV10"}, "bulk_crystal": {"cell": {"a": 5.405, "b": 3.978, "c": 9.178, "beta": 98.5}, "sites": [["Pa", "2e", 0.2095, 0.25, 0.3388], ["Se", "2e", 0.0867, 0.25, 0.8283], ["Se", "2e", 0.5793, 0.25, 0.8293], ["S", "2e", 0.7375, 0.25, 0.4511]], "relaxed_in": "r²SCAN+rVV10", "starting_structure": "a guess, made by putting other elements into another crystal's structure, and relaxing or resizing it with learned potentials"}}, "values": {"exfoliation_energy_meV_per_Å2": 22.1, "exfoliation_energy_meV_per_atom": 59, "layer_band_gap_eV": 0.0, "layer_states_at_fermi_level_per_eV_per_atom": 0.65, "layer_work_function_eV": 5.24, "layer_magnetic_order": "ferromagnetic", "layer_net_moment_μB_per_formula_unit": 0.27, "layer_thickness_between_outermost_nuclei_Å": 6.01, "layer_strain_when_freed_percent": {"least": -0.3, "greatest": 0.1}, "layer_spacing_in_the_crystal_Å": 9.08, "shortest_contact_between_layers_Å": 3.91}, "ground_state": {"method": "r²SCAN+rVV10", "program": "dft", "energy_above_hull_meV_per_atom": 0, "magnetic_order": "ferromagnetic", "kind_of_order_is_decided_in_this_method": false}, "notes_on_the_results": {"notes": ["The remaining notes are on the crystal's structure and ground state.", "The magnetic order is undecided, since the lowest states are too close to rank with confidence. DFT often gives a metal weak moments that the real one lacks, so this one's may not be real."]}, "run_times": {"this_property": ["r²SCAN+rVV10 single point, 5 runs (8 atoms, spin-polarised): from 10 s (140 k-points, cell with vacuum) to 1.8 min (1,120 k-points) on 16 vCPUs, summing to 4.0 min.", "r²SCAN+rVV10 relaxation in a fixed cell, 4 runs (8 atoms, 140 k-points, spin-polarised, cell with vacuum): from 30 s (4 steps) to 47 s (5 steps) on 16 vCPUs (Intel Xeon), summing to 2.4 min.", "r²SCAN+rVV10 single point with band energies (8 atoms, 154 k-points, bands at 126 k-points, spin-polarised, cell with vacuum): 30 s on 16 vCPUs (Intel Xeon).", "Together these used 1.8 vCPU-hours."]}}